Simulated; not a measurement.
{"formula": "La2N2Te", "space_group": "C2/c", "property": "vacancy", "of": {"defect": "N vacancy", "charge": 0}, "method": {"name": "r²SCAN supercell, relaxed in a fixed cell", "program": "dft", "known_error": "In 25 pure metals the vacancy's energy was 0.3 eV from the measured one on average and up to 1.1 eV off, and five vacancies other than O's in compounds with a gap were 0.2 to 1.1 eV too low; no alloy or metallic compound was checked, and of magnetic compounds only two oxides, whose O vacancies were 0.3 and 0.9 eV too high."}, "notes": ["It is in a supercell of 60 atoms that repeats every 11.3 Å.", "In the compound the chemical potential of N is at most its element's, and wherever it is lower, the vacancy costs less by as much.", "Only the neutral defect was calculated, though in a crystal with a gap a charged one may cost less.", "The values leave out spin–orbit coupling."], "caution": "The crystal's structure or ground state is in some doubt; see the notes after the results.", "structure": {"cell": {"a": 14.881, "b": 4.364, "c": 6.896, "beta": 100.18}, "sites": [["La", "8f", 0.1545, 0.2212, 0.1512], ["N", "8f", 0.2258, 0.3705, 0.5306], ["Te", "4e", 0, 0.7253, 0.25]], "relaxed_in": "r²SCAN", "starting_structure": "a calculated one from the Alexandria database"}, "values": {"formation_energy_with_its_atom_put_in_its_element_eV": 1.54, "the_same_with_no_atom_moved_eV": 2.04, "element_as": "N₂ molecules", "change_of_net_moment_muB": 1.0}, "ground_state": {"method": "r²SCAN", "program": "dft", "energy_above_hull_meV_per_atom": 32, "magnetic_order": "none"}, "notes_on_the_results": {"notes": ["Relaxing moves the nearest atom, N, by 0.68 Å inwards. The only distance that shortens by 0.4 Å or more, to under 3.6 Å, is La–N, from 3.68 to 2.89 Å.", "The crystal's gap in r²SCAN is 0.87 eV, and the vacancy leaves 1.0 electrons in levels about 0.2 eV under the conduction band. In so small a cell, the vacancy's energy can lie 0.5 eV from a lone one's.", "A learned potential (PET-OMat) gave DFT its first guess, and found no other low minimum by pushing the atoms around this vacancy. From the undistorted crystal, DFT reached the same energy.", "The remaining notes are on the crystal's structure and ground state.", "Without spin–orbit coupling, a narrow gap in r²SCAN of a compound of Sb, Te, Hg or Tl can be too wide as well as too narrow."]}, "run_times": {"this_property": ["The learned potential PET-OMat, relaxations of a supercell with a vacancy (59 atoms, 1 defect position): 32 s on 16 vCPUs (Intel Xeon).", "r²SCAN relaxation in a fixed cell, 5 runs (9 k-points): from 6.2 min (60 atoms, 4 steps) to 11 min (59 atoms, spin-polarised, 3 steps) on 16 vCPUs, summing to 42 min.", "r²SCAN single point, 6 runs (59 atoms, spin-polarised): from 2.7 min (9 k-points) to 15 min (32 k-points) on 16 vCPUs, summing to 34 min.", "r²SCAN single point (10 atoms, 54 k-points): 27 s on 4 vCPUs (Intel Xeon).", "Together these used 20 vCPU-hours.", "Its runs, timed or not, include those on the perfect crystal, but not any shared ones behind its element's energy."]}}